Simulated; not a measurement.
{"formula": "Nb2CrFe", "space_group": "P4/mmm", "property": "plasma frequency and Fermi velocity", "method": {"name": "r²SCAN", "program": "The DFT code and BoltzTraP2 26.3.1", "known_error": "In our tests on 28 metals, its plasma frequencies missed the measured ones by 13% in the median and were mostly too high, most of all in the magnets Fe and FeSn, at 1.7 and 2.6 times the measured."}, "notes": ["BoltzTraP2 interpolated the bands from 315 irreducible k-points. The sums over the Fermi surface are at 300 K, without spin–orbit coupling. The plasma frequency is Drude's, unscreened. All electrons are taken to have one mean free path λ, which isn't calculated. Correlations that make electrons heavier are left out.", "These are the figures of the magnetic order that is given, and can change much with that order.", "The remaining notes are on the crystal's structure and ground state.", "r²SCAN puts the magnetic metals Cr, Fe and Co too low in energy beside many of their compounds, so one that has been made can seem unstable, most of all where that element is among its competing phases.", "r²SCAN can give a metal moments that are too large, or that the real one lacks, and can choose the wrong order."], "values": {"plasma_frequency_eV": 5.6, "rms_fermi_velocity_1e5_m_per_s": 5.32, "resistivity_times_mean_free_path_1e-16_ohm_m2": 8.88, "lowest_plasma_frequency_eV": 5.56, "highest_plasma_frequency_eV": 5.61, "resistivity_times_mean_free_path_along_best_axis_1e-16_ohm_m2": 8.67, "resistivity_times_mean_free_path_along_worst_axis_1e-16_ohm_m2": 9.32, "spin_polarisation_of_current_percent": -4}, "structure": {"cell": {"a": 4.35, "c": 3.101}, "sites": [["Nb", "2e", 0, 0.5, 0.5], ["Cr", "1a", 0, 0, 0], ["Fe", "1c", 0.5, 0.5, 0]], "relaxed_in": "r²SCAN", "starting_structure": "a calculated one from the Alexandria database"}, "ground_state": {"method": "r²SCAN", "program": "dft", "energy_above_hull_meV_per_atom": 124, "magnetic_order": "ferromagnetic"}, "notes_on_the_results": {"notes": ["The plasma frequency is 5.61 eV in the ab plane and 5.56 along c, with a root mean square of 5.60.", "The resistivity times λ is 8.67 × 10⁻¹⁶ Ω m² in the ab plane and 9.32 along c, with a harmonic mean of 8.88.", "The mean plasma frequency is 3.88 eV for the majority spin and 4.03 eV for the minority spin, which add in squares. In these sums the two spins have 0.35 and 0.27 states per eV and atom, with root-mean-square velocities of 4.89 and 5.85 × 10⁵ m/s. With one relaxation time, the current's spin polarisation is 4%, in favour of the minority spin."]}, "run_times": {"this_property": ["r²SCAN single point with band energies, 3 runs (4 atoms, 3,564 k-points, spin-polarised): from 11 s (bands at 135 k-points) to 16 s (bands at 320 k-points) on 16 vCPUs (Intel Xeon), summing to 41 s.", "BoltzTraP2, band interpolation and Boltzmann transport, 2 runs (4 atoms): 17 s (12 bands, 135 irreducible k-points) and 21 s (13 bands, 315 irreducible k-points) on 4 vCPUs (AMD EPYC).", "Together these used 13 vCPU-minutes."]}}